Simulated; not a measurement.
{"formula": "ZrVMn", "space_group": "Amm2", "property": "magnetic ground state among collinear orders", "method": {"name": "r²SCAN", "program": "dft", "known_error": "On metals of V to Ni other than oxides and halides in our tests, it told rightly whether a magnet has a net moment or is an antiferromagnet in 82 of 96, made strong magnets' net moments 14% too large on average, and gave moments to 13 of 22 that have no magnetic order. Its competing phases and elements may have used any of our builds. Put on one zero, their energies agreed within 0.13 meV per atom in nine of ten, but about one magnetic run in fifty ended in another state."}, "notes": ["The moments are spins alone, and a site's is that within a sphere whose radius is about 0.4 of its atom's shortest bond.", "A label such as Zr1 counts that element's sites, in the structure's order.", "Plain r²SCAN's moments in the antiferromagnetic metals that we tested were about right where the measured ones are large, but 1 to 2 μB too high where those are about 2 μB or less. Plain r²SCAN also gives moments, small or large, to many metals that have no magnetic order.", "r²SCAN's large moments on V or Mn made several metals' volumes over 5% too large in our tests."], "caution": "Some of these results are doubtful; see the notes after them.", "structure": {"cell": {"a": 8.267, "b": 5.254, "c": 9.093}, "sites": [["Zr", "4c", 0.1867, 0, 0], ["Zr", "4c", 0.3144, 0, 0.3294], ["V", "4c", 0.2539, 0, 0.6678], ["V", "4d", 0, 0.2385, 0.251], ["Mn", "2a", 0, 0, 0.4983], ["Mn", "2b", 0.5, 0, 0.8384], ["Mn", "4e", 0.5, 0.248, 0.083]], "relaxed_in": "r²SCAN", "starting_structure": "a guess, made by putting other elements into another crystal's structure, and relaxing or resizing it with learned potentials"}, "values": {"magnetic_order": "antiferromagnetic", "kind_of_order_is_decided_in_this_method": true, "net_moment_μB_per_formula_unit": 0.0, "site_moments_μB": {"Zr1": [0.31, -0.31], "Zr2": [0.11, -0.11], "V1": [1.68, -1.68], "V2": [0.41, -0.41], "Mn1": [2.76, -2.76], "Mn2": [3.0, -3.0], "Mn3": [2.95, -2.95]}, "list_of_orders": [{"order": "spins opposed in all of the Mn3–V1 pairs at 2.54 Å, all of the Mn2–V1 pairs at 2.55 Å, all of the Mn1–V1 pairs at 2.58 Å, none of the V1–V2 pairs at 2.59 Å and all of the Mn1–V2 pairs at 2.61 Å", "energy_meV_per_magnetic_atom": 0}, {"order": "the ground state's order (spins opposed in all of the Mn3–V1 pairs at 2.54 Å, all of the Mn2–V1 pairs at 2.55 Å, all of the Mn1–V1 pairs at 2.58 Å, all of the V1–V2 pairs at 2.59 Å and all of the Mn1–V2 pairs at 2.61 Å)", "energy_meV_per_magnetic_atom": 0.6}, {"order": "spins opposed in all of the Mn3–V1 pairs at 2.54 Å, all of the Mn2–V1 pairs at 2.55 Å, none of the Mn1–V1 pairs at 2.58 Å, all of the V1–V2 pairs at 2.59 Å and all of the Mn1–V2 pairs at 2.61 Å (1.5 μB on V)", "energy_meV_per_magnetic_atom": 47}]}, "ground_state": {"method": "r²SCAN", "program": "dft", "energy_above_hull_meV_per_atom": 56}, "notes_on_the_results": {"notes": ["By their coarse meshes of k-points, the list's energies can be several meV off.", "The crystal lies 56 meV per atom above another structure of this formula, one from OQMD in space group Imma.", "Spins are opposed in all of the Mn3–V1 pairs at 2.55 Å and in all of the Mn2–V1 pairs at 2.56 Å.", "This is the lowest state found from 27 collinear starts. The list's distances and energies, per magnetic atom, are from rougher runs with fewer k-points, on the structure relaxed from parallel spins. With the two compared states relaxed and with the full k-points, this state lies 7.5 meV per magnetic atom below the state that parallel spins led to. The order that is lowest in the list ends 7.5 meV per magnetic atom above this one. Some spins of a parallel start turned over by themselves, so there is no relaxed parallel state to compare with. The list leaves out further states, from +49 up. The atoms that count as magnetic here are half of the V and all of the Mn."]}}